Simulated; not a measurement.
{"formula": "Pd2CuGa", "space_group": "P4/mmm", "property": "electric field gradients and quadrupole couplings", "method": {"name": "r²SCAN", "program": "our DFT code", "known_error": "In our tests on 74 crystals, 83 quadrupole couplings of various elements lay typically 10% from the measured ones, and within 25% four times in five, though small ones can be far off."}, "notes": ["The gradients are for atoms at rest. Vzz is the tensor's principal value of largest size. A coupling is the size of eQVzz/h, for the isotope's tabulated quadrupole moment Q (Stone, IAEA, INDC(NDS)-0833, 2021).", "The gradient at Pd is what is left of large parts that cancel. In our repeats of gradients over 0.3 × 10²¹ V/m² that passed our other checks, our DFT code's and VASP's sizes differed by over a quarter at 3 of 36 sites of Pd and 12 of 55 of Pt."], "caution": "Some of these results are doubtful; see the notes after them.", "values": {"sites": {"Pd": {"Vzz_1e21_V_per_m2": -7.32, "asymmetry": 0.46, "isotope": "105Pd", "quadrupole_coupling_size_MHz": 117, "highest_NQR_line_MHz": 33.8}, "Cu": {"Vzz_1e21_V_per_m2": -3.26, "asymmetry": 0.0, "Vzz_axis": "along c", "isotope": "63Cu", "quadrupole_coupling_size_MHz": 17.3, "highest_NQR_line_MHz": 8.66}, "Ga": {"Vzz_1e21_V_per_m2": -0.89, "asymmetry": 0.0, "isotope": "69Ga", "quadrupole_coupling_size_MHz": 3.66, "highest_NQR_line_MHz": 1.83}}}, "structure": {"cell": {"a": 3.98, "c": 3.472}, "sites": [["Pd", "2e", 0, 0.5, 0.5], ["Cu", "1a", 0, 0, 0], ["Ga", "1c", 0.5, 0.5, 0]], "relaxed_in": "r²SCAN", "starting_structure": "a calculated one from the Alexandria database"}, "ground_state": {"method": "r²SCAN", "program": "our DFT code", "energy_above_hull_meV_per_atom": 17, "magnetic_order": "none"}, "notes_on_the_results": {"notes": ["By Löwdin's projections, Cu's d orbitals hold 9.76 electrons, and dxy + dx²−y² − (dxz + dyz)/2 − dz² is −0.02, with z along the axis of Vzz. These counts move charge from anions to cations, so they compare only between sites with like neighbours, and to about 0.03 electron. A positive imbalance makes Vzz more positive, but uneven p orbitals, which aren't counted, often outweigh it.", "At Pd and Ga, a coarser mesh of k-points may change the gradient by up to a quarter, or by 0.04 × 10²¹ V/m² where it is small.", "The remaining notes are on the crystal's structure and ground state.", "The crystal lies 17 meV per atom above another structure of this formula, one from OQMD in space group I4/mmm."]}, "run_times": {"this_property": ["Our DFT code, r²SCAN single point with electric field gradients (4 atoms, 17,600 k-points): 19 s on 16 vCPUs (AMD EPYC).", "Our DFT code, r²SCAN single point with electric field gradients (4 atoms, 7,168 k-points): 29 s on 4 vCPUs (AMD EPYC).", "Our DFT code, r²SCAN single point (4 atoms, 3,744 k-points): 25 s on 4 vCPUs (AMD EPYC).", "Together these used 8.7 vCPU-minutes."]}}